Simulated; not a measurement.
{"formula": "Rh2O3", "space_group": "Pbcn", "property": "point defect", "of": {"defect": "Ho on Rh's site"}, "method": {"name": "r²SCAN supercell at one k-point, searched from several starting structures in PBEsol, corrected for its size, and set against HSE06's band edges, with the 4f electrons of Ho held in the core, as many as Ho³⁺ has", "program": "VASP 6.6.1, with our DFT code for the band edges and the permittivity, and pydefect 0.10.1 for the correction", "known_error": "This sort of defect wasn't checked systematically, but donors' levels deeper than 0.1 eV were 0.4 eV from measured ones on average, and anion vacancies' 0.6 eV; any level at which the 4f shell of Ho gains or loses an electron is missing, and so is any charge that needs one; formation energies were 0.5 eV off for Schottky and Frenkel pairs, nearly all in halides, and a like calculation of neutral oxygen vacancies was 0.8 eV off."}, "notes": ["Charges from +2 to −2 were calculated, in a supercell of 80 atoms whose images lie 10.4 Å apart. There, at one mean-value k-point, away from Γ, VASP relaxed 15 defect structures with PBEsol, and then, with r²SCAN, the best at each charge that the defect held. A relaxation stops, often at its first step in the second functional, once it is predicted to gain under 4 meV more in the first or 8 meV in the second, and that gain is counted. One that runs out of steps may have up to 50 meV left. The size correction (after Kumagai and Oba) uses a static permittivity of 15.7 to 18.1 by axis.", "The 4f electrons of Ho are held in the core, so any band edge, level or trapping that they would bring is left out.", "O₂ is taken as no richer than at 1000 K and 1 bar, and all else is at 0 K.", "The remaining notes are on the crystal's structure and ground state.", "The measured crystal that matches it was made under high pressure, and may be only metastable at normal pressure."], "caution": "Some of these results are doubtful; see the notes after them.", "values": {"host_band_gap_eV": 2.54, "stable_charges": [0], "transition_levels": [], "formation_energy_with_fermi_level_at_valence_band_top_eV": {"+1": 1.41, "0": 1.3}, "formation_energy_with_fermi_level_in_mid_gap_eV": 1.3, "growth_for_these_energies": {"favours_the_defect": "most", "chemical_potentials_from_elements_at_0_K_eV": {"Ho": -7.96, "Rh": 0.0}, "in_equilibrium_with": ["solid HoRhO₃ from the Materials Project"]}}, "structure": {"cell": {"a": 7.265, "b": 5.183, "c": 5.389}, "sites": [["Rh", "8d", 0.1063, 0.2497, 0.0308], ["O", "4c", 0, 0.5511, 0.25], ["O", "8d", 0.1512, 0.1062, 0.3872]], "relaxed_in": "r²SCAN", "starting_structure": "a measured one from the Crystallography Open Database"}, "ground_state": {"method": "r²SCAN", "program": "our DFT code", "energy_above_hull_meV_per_atom": 0, "magnetic_order": "none"}, "notes_on_the_results": {"notes": ["Aligned by the mean electrostatic potential, HSE06's valence-band top lies 1.01 eV below r²SCAN's, and its conduction-band bottom 0.59 eV above r²SCAN's, whose gap is 0.94 eV with the supercell's settings. Unless it is said below, a deep level stays put while those edges move, so its depth changes by that edge's shift.", "The defect is neutral at every Fermi level, with no level in the gap. No positive state was found to be stable in the gap (though the crossing (+1/0) lies only 0.11 eV inside the valence band).", "At a charge of 0, it has 6 O at 2.13 to 2.32 Å, where Rh had 6 O at 1.99 to 2.11 Å.", "At a charge of +1, where it isn't stable, the last carriers may be the band's own, which only so small a cell holds near the defect. An electron that might trap itself beside it wasn't sought. Only the nearest neighbours are listed, so longer bonds may be left out. In such a compound of Rh, HSE06's gap may be too wide as well as too narrow, and the levels' depths err with it. The edges' error also passes into the formation energies of charged states, and of those with a shallow or localised carrier.", "The remaining notes are on the crystal's structure and ground state.", "In our tests on compounds of Rh, Ir, Pd, Pt or Au with oxygen or a halogen, so narrow a gap in r²SCAN was typically 45 to 65% narrower than HSE06's, which may itself be too wide."]}, "run_times": {"this_property": ["Our DFT code, r²SCAN single point (20 atoms, 54 k-points): 7 s on 4 vCPUs (AMD EPYC).", "Our DFT code, HSE06 single point with band energies (20 atoms, 90 k-points, bands at 4 k-points): 3.0 min on 16 vCPUs (AMD EPYC).", "Our DFT code, r²SCAN single point with band energies (20 atoms, 96 k-points, bands at 4 k-points): 13 s on 4 vCPUs (AMD EPYC).", "Our DFT code, r²SCAN DFPT Γ-point phonons, permittivity and Born charges with their ground state (20 atoms, 120 k-points, further k-points of its own for the field's response): 73 s on 16 vCPUs (AMD EPYC).", "pydefect, finite-size charge corrections, 13 runs: 2 to 3 s each on 4 vCPUs (AMD EPYC), summing to 28 s.", "Its runs, timed or not, include those on the perfect crystal, and any on an element, but not those behind its hull of competing phases."]}}